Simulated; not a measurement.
{"formula": "Tl3InF6", "space_group": "Fm-3m", "property": "large polarons", "method": {"name": "r²SCAN, by Fröhlich's model and Feynman's solution of it, from the band masses, the Born charges and the vibrations at Γ", "program": "dft", "known_error": "In our tests on six simple semiconductors and halides, the electrons' coupling lay within 20% of the value that follows from measurements in five (listed by Devreese, arXiv:cond-mat/0004497) and was half of it in CuCl (whose measured phonon we took from memory), and holes, edges of d or f bands and compounds of Pb, Bi or Po weren't tested."}, "notes": ["Spin–orbit coupling is left out. Where an edge is made of the levels of Tl or In, other than s levels, it can change that carrier's mass severalfold, and the other values change with the mass.", "Masses are in electron masses, at the polar phonons' energy from each band edge, and α is the Fröhlich coupling. The model leaves out short-range forces, which can trap a carrier whatever its α.", "The remaining notes are on the crystal's structure and ground state.", "Without spin–orbit coupling, the gap in r²SCAN of a halide of Tl or Pb is typically about 10% too narrow.", "With spin–orbit coupling a gap in r²SCAN is usually too narrow, so it needn't be nearer the real one than the gap without."], "caution": "Some of these results are doubtful; see the notes after them.", "structure": {"cell": {"a": 9.303}, "sites": [["Tl", "4a", 0, 0, 0], ["Tl", "8c", 0.25, 0.25, 0.25], ["In", "4b", 0.5, 0.5, 0.5], ["F", "24e", 0.2776, 0, 0]], "relaxed_in": "r²SCAN", "starting_structure": "a calculated one from the Materials Cloud three-dimensional crystals database, as copied in the data set Massive Atomic Diversity"}, "values": {"electron_frohlich_coupling": null, "electron_polaron_binding_meV": null, "electron_polaron_mass_m_e": null, "hole_frohlich_coupling": null, "hole_polaron_binding_meV": null, "hole_polaron_mass_m_e": null, "mean_longitudinal_polar_phonon_meV": null}, "ground_state": {"method": "r²SCAN", "program": "dft", "energy_above_hull_meV_per_atom": 54, "magnetic_order": "none"}, "notes_on_the_results": {"notes": ["A vibration at Γ is imaginary, at 103i cm⁻¹, so the crystal would distort. That vibration's kinetic energy is 100% F.", "ε∞ is 3.08. What follows is for the undistorted crystal, and leaves out any vibration that stays imaginary with the long wave's own field. By the others, 1/ε∞ − 1/ε₀, as a mean over directions, is 0.442, which is over 1/ε∞, as it can be only in an unstable crystal. The longitudinal polar modes that screen most lie between 5 and 61 meV. One mean stands for them only roughly. Of all this, only ε∞ counts as a value.", "Electrons, at W: the conductivity mass is 0.66, and α uses ⟨√m⟩² = 0.66. Summed over the polar modes, α is 11.78, and with a mean phonon of 15 meV the length √(ħ/2mω) is 19.8 Å. The polaron is bound by 261 meV, and its mass is 170. The polaron's binding and mass are unsure, since so strongly coupled a carrier may well trap itself and hop, which a large polaron's model doesn't describe. None of these numbers for the electrons counts as a value, since the crystal would distort.", "Holes, at X: the conductivity mass is 1.7, and α uses ⟨√m⟩² = 2.5. Summed over the polar modes, α is 23.09, and with a mean phonon of 15 meV the length √(ħ/2mω) is 10.1 Å. The polaron is bound by 880 meV, and its mass is 40000. With the band's anisotropy, the coupling is taken to add to the polaron's mass as α = 33.13 would in a round band. By direction and band, the masses run from about 0.69 to 8.8 or more, so one mass stands for them only roughly. The polaron's binding and mass are unsure, since so strongly coupled a carrier may well trap itself and hop, which a large polaron's model doesn't describe. None of these numbers for the holes counts as a value, since the crystal would distort.", "The remaining notes are on the crystal's structure and ground state.", "Another structure of this formula, one from Alexandria in space group P2_1/c, lies 54 meV per atom below the crystal."]}, "run_times": {"this_property": ["r²SCAN DFPT Γ-point phonons, permittivity and Born charges with their ground state (10 atoms, 4×4×4 k-mesh, further k-points of its own for the field's response): 20 s on 16 vCPUs (AMD EPYC).", "r²SCAN single point with band energies, 2 runs (10 atoms, 4×4×4 k-mesh, bands at 56 k-points): 7 to 21 s each on 4 vCPUs.", "Together these used 7.2 vCPU-minutes."]}}